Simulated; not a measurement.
{"formula": "BaMoF7", "space_group": "P2_1/m", "property": "band gap and magnetic moments under pressure", "method": {"name": "r²SCAN+U (U = 2.7 eV on Mo), from cells of slightly less and more volume with the shape and atoms relaxed, at 0 K", "program": "dft", "known_error": "In our tests of r²SCAN on nine mostly stiff crystals without moments, the gap's dE/d ln V was on average 1.0 eV from the measured one and its dE/dP 7 meV per GPa, though a soft crystal's error per GPa can be many times that, and those tests say nothing of a magnet's slopes."}, "notes": ["The remaining notes are on the crystal's structure and ground state.", "The gap in r²SCAN+U may be too narrow, but a U on Mo or W can also open a gap in a crystal that is really a metal.", "r²SCAN+U can choose the wrong magnetic order, or give one to a crystal that really has none.", "A U can give moments to a compound with one d electron that really has none, as it does the metal SrVO₃, and VO₂, whose ions really pair."], "caution": "Some of these results are doubtful; see the notes after them.", "values": {"gap_slope_with_pressure_meV_per_GPa": 1.1, "gap_slope_with_log_volume_eV": -0.05, "least_direct_gap_slope_with_log_volume_eV": 0.01, "log_moment_slope_with_log_volume": 0.04, "hydrostatic_bulk_modulus_GPa": 45.5}, "structure": {"cell": {"a": 5.006, "b": 7.483, "c": 6.909, "beta": 94.16}, "sites": [["Ba", "2e", 0.0351, 0.25, 0.3015], ["Mo", "2e", 0.4556, 0.25, 0.776], ["F", "2e", 0.1513, 0.25, 0.9329], ["F", "2e", 0.5789, 0.25, 0.5125], ["F", "2e", 0.6144, 0.25, 0.0428], ["F", "4f", 0.1984, 0.0802, 0.6439], ["F", "4f", 0.3272, 0.5408, 0.2062]], "relaxed_in": "r²SCAN+U (U = 2.7 eV on Mo)", "starting_structure": "a guess, made by putting other elements into another crystal's structure, and relaxing or resizing it with learned potentials"}, "ground_state": {"method": "r²SCAN+U", "program": "dft", "energy_above_hull_meV_per_atom": 0, "band_gap_eV": 1.56, "magnetic_order": "ferromagnetic", "kind_of_order_is_decided_in_this_method": false}, "notes_on_the_results": {"notes": ["With 2% less and more volume (steps of 0.02 in ln V), and the shape and atoms relaxed, in the same magnetic order, the pressure changes by +0.95 and −0.87 GPa, which is a bulk modulus of 45.5 GPa. Each 1% of volume changes a by 0.50%, b by 0.19% and c by 0.32%, and the angles too.", "The r²SCAN+U gap changes by +1 meV when squeezed and by −1 meV when stretched, so dE/d ln V is −0.05 eV and dE/dP is 1.1 meV per GPa.", "The least direct gap changes by −1 meV when squeezed and by −1 meV when stretched, so its dE/d ln V is 0.01 eV and its dE/dP is −0.2 meV per GPa. The two sides differ, so that slope is rough.", "The integral of the spin density's size, which is 0.12 μB per atom, changes by −0.09% when squeezed and by +0.09% when stretched, so d ln m/d ln V is 0.04. The net moment doesn't change.", "A small strain leads to a lower energy, so the structure may be unstable, and these results are for it with its symmetry kept.", "A slope of under 1 eV in the volume is within the method's error, so even its sign is unsure.", "The remaining notes are on the crystal's structure and ground state.", "Learned potentials relaxed some other structures of this formula and put them higher, and DFT didn't calculate them, so one may still be lower.", "The magnetic order is undecided, since the lowest states are too close to rank with confidence.", "The gap depends on the order: in r²SCAN+U and on the same k-points, another state, with opposed spins and no net moment, has a gap that is 0.06 eV wider."]}, "run_times": {"this_property": ["r²SCAN+U relaxation in a fixed cell, 7 runs (18 atoms, 160 k-points, spin-polarised): from 24 s (2 steps) to 71 s (6 steps) on 16 vCPUs (AMD EPYC), summing to 5.9 min.", "r²SCAN+U single point with band energies, 3 runs (18 atoms, 160 k-points, bands at 48 k-points, spin-polarised): 22 to 25 s each on 16 vCPUs (AMD EPYC), summing to 71 s.", "Together these used 1.9 vCPU-hours."]}}